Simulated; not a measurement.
{"formula": "HgVSbI6", "space_group": "P312", "property": "magnetic ground state among collinear orders", "method": {"name": "r²SCAN+U+rVV10 (U = 1 eV on V)", "program": "dft", "known_error": "On oxides and halides with a U in our tests, it told rightly whether a magnet has a net moment or is an antiferromagnet in 158 of 184, missed measured ordered moments by 0.3 μB on average, and gave an order to 10 of 11 that really have none. Its competing phases and elements may have used any of our builds. Put on one zero, their energies agreed within 0.13 meV per atom in nine of ten, but about one magnetic run in fifty ended in another state."}, "notes": ["The moments are spins alone, and a site's is that within a sphere whose radius is about 0.4 of its atom's shortest bond.", "The values with spin–orbit coupling rest on a further run, with no atom moved and the spins started along c. All the others leave it out.", "Moments that are too large can reverse the polarisation's sign, as they do in iron."], "caution": "Some of these results are doubtful; see the notes after them.", "structure": {"cell": {"a": 7.429, "c": 7.101}, "sites": [["Hg", "1a", 0, 0, 0], ["V", "1d", "1/3", "2/3", 0.5], ["Sb", "1f", "2/3", "1/3", 0.5], ["I", "6l", 0.0145, 0.3623, 0.7391]], "relaxed_in": "r²SCAN+U+rVV10 (U = 1 eV on V)", "starting_structure": "a calculated one from the Alexandria database"}, "values": {"magnetic_order": "ferromagnetic", "kind_of_order_is_decided_in_this_method": false, "net_moment_μB_per_formula_unit": 2.58, "magnetisation_T": 0.089, "site_moments_μB": {"Hg": -0.12, "V": 2.64}, "spin_polarisation_at_fermi_level_percent": -19, "with_spin_orbit": {"sizes_of_spin_moments_μB": {"V": 2.64}, "net_spin_moment_μB_per_formula_unit": 2.61}, "without_it_on_the_same_k_points": {"sizes_of_spin_moments_μB": {"V": 2.64}, "net_spin_moment_μB_per_formula_unit": 2.52}, "list_of_orders": [{"order": "parallel spins", "energy_meV_per_magnetic_atom": 0}, {"order": "spins opposed in all of the V–V pairs at 7.10 Å and none at 7.43 Å", "energy_meV_per_magnetic_atom": 0.4}, {"order": "spins opposed in none of the V–V pairs at 7.10 Å and 2/3 at 7.43 Å", "energy_meV_per_magnetic_atom": 3.8}, {"order": "spins opposed in all of the V–V pairs at 7.10 Å and 2/3 at 7.43 Å", "energy_meV_per_magnetic_atom": 10.7}]}, "ground_state": {"method": "r²SCAN+U+rVV10", "program": "dft", "energy_above_hull_meV_per_atom": 112}, "notes_on_the_results": {"notes": ["By their coarse meshes of k-points, the list's energies can be several meV off.", "The polarisation is averaged over about 0.1 eV, and is negative since it favours the minority spin.", "The crystal's relaxation moved far from the starting structure.", "The crystal's strongest bonds, judged by their lengths, formed layers before its relaxation, and now form a three-dimensional network.", "The magnetic order is undecided, since the lowest states are too close to rank with confidence. One of them has opposed spins and no net moment, and the values are for another.", "This is the lowest state found from nine collinear starts. The list's distances and energies, per V, are from rougher runs with fewer k-points, on the structure relaxed from parallel spins. With the full k-points, and relaxed only where that promised a gain, the best other state lies 0.1 meV per V higher. The list leaves out the state without moments, which lies at +2422.", "The electrons with a U may settle in several states, and this is the lowest that a search found in this cell. A run that starts from free atoms' orbitals, with high parallel spins, ends instead in an insulator. That lies 11 meV per atom above the lowest state that a search of the orbitals finds, with both on a starting guess that a learned potential had relaxed and DFT hadn't.", "It isn't a half-metal: the minority spin has a gap of 1.35 eV, but the Fermi level lies 0.19 eV below it.", "The crystal comes out as a metal with its U, which suits insulators: a U favours moments, and an order of charges or orbitals that would open a gap can be missed."]}}